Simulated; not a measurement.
{"formula": "Ca2Mg(PO4)2·2H2O", "space_group": "P-1", "property": "point defect", "of": {"defect": "Mg on Ca's site"}, "method": {"name": "HSE06 supercell at one k-point, with the atoms held where r²SCAN left them after a search in PBEsol, and corrected for its size", "program": "VASP 6.6.1, with our DFT code for the band gap and the permittivities, and pydefect 0.10.1 for the correction", "known_error": "This sort of defect wasn't checked systematically, but donors' levels deeper than 0.1 eV were 0.3 eV from measured ones on average, and anion vacancies' 0.5 eV; it binds localised holes less deeply than our study in r²SCAN, by up to 2 eV in the widest gaps."}, "notes": ["Charges from +4 to −2 were calculated, in a supercell of 95 atoms whose images lie 10.1 Å apart. There, at one mean-value k-point, away from Γ, VASP relaxed 30 defect structures with PBEsol, and then, with r²SCAN, the best at each charge that the defect held. A relaxation stops, often at its first step in the second functional, once it is predicted to gain under 4 meV more in the first or 8 meV in the second, and that gain is counted. One that runs out of steps may have up to 50 meV left. The size correction (after Kumagai and Oba) uses a static permittivity of 7.0 to 9.0 by axis.", "An electron that might trap itself beside it wasn't sought.", "The remaining notes are on the crystal's structure and ground state.", "The gap in r²SCAN is typically 20 to 30% too narrow, by our tests."], "caution": "Some of these results are doubtful; see the notes after them.", "values": {"stable_charges": null, "transition_levels": null}, "structure": {"cell": {"a": 5.438, "b": 5.718, "c": 6.779, "alpha": 107.44, "beta": 97.22, "gamma": 108.65}, "sites": [["Ca", "2i", 0.3479, 0.6987, 0.2391], ["Mg", "1a", 0, 0, 0], ["H", "2i", 0.0803, 0.1698, 0.6831], ["H", "2i", 0.1457, 0.1231, 0.3974], ["P", "2i", 0.3359, 0.6658, 0.7559], ["O", "2i", 0.0686, 0.9497, 0.2779], ["O", "2i", 0.1063, 0.666, 0.8719], ["O", "2i", 0.2799, 0.3769, 0.6144], ["O", "2i", 0.3655, 0.8425, 0.6244], ["O", "2i", 0.4038, 0.2543, 0.0713]], "relaxed_in": "r²SCAN", "starting_structure": "a measured one from the Crystallography Open Database"}, "ground_state": {"method": "r²SCAN", "program": "our DFT code", "energy_above_hull_meV_per_atom": 0, "magnetic_order": "none"}, "notes_on_the_results": {"notes": ["VASP then ran HSE06 on four of the defect's structures and on the perfect cell, with the atoms held. Those are the states that were stable in r²SCAN or might become so, and the hybrid hasn't tested any other charge. The valence-band top is the perfect cell's highest level, moved by r²SCAN's step from its k-point to the true top, and the gap of 7.5 eV is HSE06's by our DFT code.", "Its levels in HSE06 aren't settled, since the study in r²SCAN, with self-interaction taken out, traps a hole on it, and the hybrid binds it less than that study does, and by under 0.6 eV if at all, on a structure from that study.", "Counting from the valence-band top, the study from r²SCAN's energies, in the same gap, has (+1/0) at 1.31 eV; (0/−2) at 7.32 eV. That study's energy at a charge of +1 isn't plain r²SCAN's, whose self-interaction tends to spread a carrier. The trapped hole's energy is taken from its orbital, as calculated in the same structure without that carrier.", "These further numbers aren't settled. By HSE06's own states, at +1, 0, −1 and −2, (+1/0) lies 0.31 eV above the valence-band top, and (0/−2) lies 0.24 eV below the conduction-band bottom."]}, "run_times": {"this_property": ["Our DFT code, r²SCAN single point (19 atoms, 60 k-points): 15 s on 4 vCPUs (Intel Xeon).", "Our DFT code, HSE06 single point with band energies (19 atoms, 36 k-points, bands at 1 k-point): 45 s on 16 vCPUs (Intel Xeon).", "Our DFT code, r²SCAN single point with band energies (19 atoms, 120 k-points, bands at 4 k-points): 6 s on 16 vCPUs (Intel Xeon).", "Our DFT code, r²SCAN DFPT Γ-point phonons, permittivity and Born charges with their ground state (19 atoms, 60 k-points, further k-points of its own for the field's response): 32 s on 16 vCPUs (AMD EPYC).", "pydefect, finite-size charge corrections, 43 runs: 2 to 5 s each on 4 vCPUs, summing to 2.0 min.", "Its runs, timed or not, include those on the perfect crystal, and the semilocal search for the defect's structures."]}}